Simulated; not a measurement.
{"formula": "C9H8N2O7S", "space_group": "P-1", "property": "Bader charges", "method": {"name": "r²SCAN+rVV10, with Bader's analysis of the density", "program": "our DFT code", "known_error": "In our tests on over 100 crystals, our DFT code's and VASP's mean charges of an element differed by 0.01 e in the median, and by about 0.3 e at most, in perchlorates, where our DFT code's match a calculation with all the electrons."}, "notes": ["Sites are numbered by element in the order of the structure's list, and are given only where an element's atoms differ by 0.05 e or more.", "A Bader charge is not an oxidation state: in a salt it's usually smaller, and in an alloy it also counts how the atoms share the space.", "Our own script averages the atoms' charges, and gives any maximum of the density on a bond between two like atoms of a non-metal or metalloid to those atoms.", "The remaining notes are on the crystal's structure and ground state.", "In a crystal of molecules, the gap in r²SCAN+rVV10 was typically 35 to 45% narrower than by G₀W₀ in our tests."], "structure": {"cell": {"a": 7.706, "b": 7.941, "c": 9.73, "alpha": 87.46, "beta": 66.95, "gamma": 68.14}, "sites": [["C", "2i", 0.0209, 0.2518, 0.3795], ["C", "2i", 0.0429, 0.7719, 0.09], ["C", "2i", 0.0692, 0.1715, 0.6043], ["C", "2i", 0.1135, 0.6807, 0.3094], ["C", "2i", 0.1386, 0.1281, 0.4458], ["C", "2i", 0.1395, 0.0895, 0.8188], ["C", "2i", 0.1687, 0.6595, 0.1528], ["C", "2i", 0.1573, 0.5963, 0.5383], ["C", "2i", 0.2272, 0.5634, 0.3856], ["H", "2i", 0.0834, 0.7502, -0.0288], ["H", "2i", 0.2408, 0.5088, 0.5988], ["H", "2i", 0.2483, -0.0015, 0.86], ["H", "2i", 0.3094, 0.5506, 0.0819], ["H", "2i", 0.3174, 0.9509, 0.611], ["H", "2i", 0.366, 0.9396, 0.272], ["H", "2i", 0.4257, 0.3202, 0.8482], ["H", "2i", 0.4766, 0.1943, 0.9663], ["O", "2i", 0.0387, 0.3698, 0.1583], ["O", "2i", 0.1712, 0.075, 0.1527], ["O", "2i", 0.3064, 0.9824, 0.3844], ["O", "2i", 0.3876, 0.5382, 0.7868], ["O", "2i", 0.4387, 0.2758, 0.1816], ["O", "2i", 0.4647, 0.1936, 0.8709], ["O", "2i", 0.4949, 0.7269, 0.5927], ["N", "2i", 0.0817, 0.2315, 0.219], ["N", "2i", 0.1873, 0.0635, 0.6727], ["S", "2i", 0.4646, 0.378, 0.2884]], "relaxed_in": "r²SCAN+rVV10", "starting_structure": "a measured one from the Crystallography Open Database"}, "values": {"mean_charges_e": {"C": 0.23, "H": 0.39, "O": -1.09, "N": -0.51, "S": 3.43}, "charges_of_unlike_sites_e": {"C1": 0.29, "C2": 0.07, "C3": 0.49, "C4": 0.04, "C5": 0.77, "C6": 0.53, "C7": 0.02, "C8": 0.04, "C9": -0.15, "H1": 0.14, "H2": 0.17, "H3": 0.18, "H4": 0.12, "H5": 0.56, "H6": 0.69, "H7": 0.64, "H8": 0.62, "O1": -0.46, "O2": -0.51, "O3": -1.23, "O4": -1.4, "O5": -1.41, "O6": -1.22, "O7": -1.41, "N1": 0.35, "N2": -1.36}, "mean_basin_volumes_Å3": {"C": 9.2, "H": 3.4, "O": 16.3, "N": 10.0, "S": 4.9}}, "ground_state": {"method": "r²SCAN+rVV10", "program": "our DFT code", "energy_above_hull_meV_per_atom": 309, "magnetic_order": "none"}, "notes_on_the_results": {"notes": ["The remaining notes are on the crystal's structure and ground state.", "Its volume ends 7% smaller than in the measured structure from which it began. The calculation leaves out thermal and zero-point expansion."]}, "run_times": {"this_property": ["Our DFT code, r²SCAN+rVV10 single point with Bader charges (54 atoms, 80 k-points): 49 s on 16 vCPUs (Intel Xeon)."]}}